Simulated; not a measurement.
{"formula": "LiO2", "space_group": "Pnnm", "property": "band gap", "method": {"name": "HSE06, without phonons or spin–orbit coupling", "program": "dft", "known_error": "We have no test on such magnets, and in our tests on 44 magnetic insulators of 3d metals HSE06 missed the measured gap by 0.7 eV on average."}, "notes": ["Whether the gap is direct is judged in the zone of the magnetic cell, which is twice as large as the crystal's primitive cell and folds its bands.", "The remaining notes are on the crystal's structure and ground state.", "r²SCAN can choose the wrong magnetic order, or give one to a crystal that really has none."], "structure": {"cell": {"a": 4.052, "b": 4.835, "c": 2.741}, "sites": [["Li", "2a", 0, 0, 0], ["O", "4g", 0.1218, 0.4087, 0]], "relaxed_in": "r²SCAN", "starting_structure": "a calculated one from the Alexandria database"}, "values": {"band_gap_eV": 2.25, "gap_type": "indirect", "least_direct_gap_eV": 2.38, "sizes_of_the_largest_moments_within_atomic_spheres_μB": {"O": 0.29}}, "ground_state": {"method": "r²SCAN", "program": "dft", "energy_above_hull_meV_per_atom": 40, "band_gap_eV": 0.39, "magnetic_order": "antiferromagnetic"}, "run_times": {"this_property": ["HSE06 single point (12 atoms, 72 k-points, spin-polarised): 57 s on 16 vCPUs (Intel Xeon)."]}}